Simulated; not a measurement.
{"series": "cyclo[C(CH2CH2)CHCHCHCH]* + O* → cyclo[C(CHCH2)CHCHCHCH]* + OH*, on the clean faces of conductors", "what_changes": "the face", "about": "These values are gathered from the members' own records, and the series may have further members that aren't given here. A pair of members is compared in the methods that have both. The methods disagree on it if two put it in opposite orders, each by more than any stated margin, and it's otherwise too close to tell if one is within that margin. Signs are counted likewise. A percentage is null where the mean size is within the margin. Agreement between methods doesn't show that they're right.", "quantities": [{"quantity": "the reaction's energy, in eV", "methods_and_checks": ["Plane-wave PAW DFT. rev-vdW-DF2 made the structures and vibrations, from starts that learned potentials proposed, and r²SCAN+rVV10, optB88-vdW and RPBE are single points on those structures. optB88-vdW is close kin to rev-vdW-DF2, so their agreement shows little, and RPBE has no dispersion, so it binds large fragments too weakly. A star marks what is adsorbed. Each fragment is alone in its cell on a clean face, where a film that grows is crowded and rough. Energies are electronic, with no zero-point energy unless they say so. Against 9 binding energies of H, O and small molecules on Ru, Rh and Ir, derived from measurements, the mean absolute error was 0.33 eV (29% of the mean size) in rev-vdW-DF2, 0.49 (43%) in r²SCAN+rVV10, 0.33 (29%) in optB88-vdW and 0.29 (25%) in RPBE. In rev-vdW-DF2, all of them were too strong. RPBE's error is mostly that of NH₃ and two alkanes, which it binds too weakly or not at all. In rev-vdW-DF2, 7 differences between them of over 0.2 eV (0.61 on average) were 25% off, and 100% had the right sign. So rev-vdW-DF2 missed our pass mark (0.2 eV and 25%, with differences under 50% off and 85% right in sign). Trends between faces are barely tested. No measured case had a halogen, a precursor or a large ligand, or was on Mo or a compound."], "members": [{"member": "Mo(110)", "rev-vdW-DF2": 0.23, "r²SCAN+rVV10": 0.18, "optB88-vdW": 0.28, "RPBE": 0.31}, {"member": "Ru(10-11)", "rev-vdW-DF2": -0.15, "r²SCAN+rVV10": -0.22, "optB88-vdW": -0.16, "RPBE": -0.05}], "agreement": {"margin": 0.05, "all methods but RPBE": {"on_each_member's_sign": {"agree": 2, "disagree": 0}, "on_each_pair's_order": {"agree": 1, "disagree": 0}}, "all methods": {"on_each_member's_sign": {"agree": 1, "disagree": 0, "too_close_to_tell": 1}, "on_each_pair's_order": {"agree": 1, "disagree": 0}}, "r²SCAN+rVV10 against rev-vdW-DF2": {"on_each_member's_sign": {"agree": 2, "disagree": 0}, "on_each_pair's_order": {"agree": 1, "disagree": 0}, "mean_difference": -0.06, "mean_absolute_difference_as_percent_of_the_mean_size": 31.6, "mean_absolute_difference_in_changes_between_members_as_percent_of_their_mean_size": 5.3}, "optB88-vdW against rev-vdW-DF2": {"on_each_member's_sign": {"agree": 2, "disagree": 0}, "on_each_pair's_order": {"agree": 1, "disagree": 0}, "mean_difference": 0.02, "mean_absolute_difference_as_percent_of_the_mean_size": 15.8, "mean_absolute_difference_in_changes_between_members_as_percent_of_their_mean_size": 15.8}, "RPBE against rev-vdW-DF2": {"on_each_member's_sign": {"agree": 1, "disagree": 0, "too_close_to_tell": 1}, "on_each_pair's_order": {"agree": 1, "disagree": 0}, "mean_difference": 0.09, "mean_absolute_difference_as_percent_of_the_mean_size": 47.4, "mean_absolute_difference_in_changes_between_members_as_percent_of_their_mean_size": 5.3}}}, {"quantity": "the barrier, as the rise from the reactants to the highest of them, the top and the products, in eV", "methods_and_checks": ["Plane-wave PAW DFT. rev-vdW-DF2 made the structures and vibrations, from starts that learned potentials proposed, and r²SCAN+rVV10, optB88-vdW and RPBE are single points on those structures. optB88-vdW is close kin to rev-vdW-DF2, so their agreement shows little, and RPBE has no dispersion, so it binds large fragments too weakly. A star marks what is adsorbed. Each fragment is alone in its cell on a clean face, where a film that grows is crowded and rough. Energies are electronic, with no zero-point energy unless they say so. Against 15 barriers of small molecules on Ru, Rh, Ir and NiAl, derived from measurements (three are those of functionals that match molecular beams, one of them RPBE), the mean absolute error was 0.41 eV (46% of the mean size) in rev-vdW-DF2, 0.50 (55%) in r²SCAN+rVV10, 0.35 (39%) in optB88-vdW and 0.16 (18%) in RPBE. On average rev-vdW-DF2 put the 7 from the gas 0.56 eV (77%) too low, the 5 splittings on the surface 0.29 eV (31%) too low and the 3 recombinations 0.28 eV (22%) too high. In rev-vdW-DF2, 29 differences between them of over 0.2 eV (0.87 on average) were 58% off, and 86% had the right sign. So rev-vdW-DF2 missed our pass mark (0.2 eV and 25%, with differences under 50% off and 85% right in sign). RPBE met it. Trends between faces are barely tested. No measured case had a halogen, a precursor or a large ligand, or was on Mo or a silicide."], "members": [{"member": "Mo(110)", "rev-vdW-DF2": 1.14, "r²SCAN+rVV10": 1.16, "optB88-vdW": 1.26, "RPBE": 1.27}, {"member": "Ru(10-11)", "note": "On the lowest proposed path DFT couldn't converge this step's saddle, so the barrier is only an estimate, which may be too high or too low.", "rev-vdW-DF2": 1.11, "r²SCAN+rVV10": 1.13, "optB88-vdW": 1.16, "RPBE": 1.22}], "agreement": {"margin": 0.05, "all methods but RPBE": {"on_each_member's_sign": {"agree": 2, "disagree": 0}, "on_each_pair's_order": {"agree": 0, "disagree": 0, "too_close_to_tell": 1}}, "all methods": {"on_each_member's_sign": {"agree": 2, "disagree": 0}, "on_each_pair's_order": {"agree": 0, "disagree": 0, "too_close_to_tell": 1}}, "r²SCAN+rVV10 against rev-vdW-DF2": {"on_each_member's_sign": {"agree": 2, "disagree": 0}, "on_each_pair's_order": {"agree": 0, "disagree": 0, "too_close_to_tell": 1}, "mean_difference": 0.02, "mean_absolute_difference_as_percent_of_the_mean_size": 1.8, "mean_absolute_difference_in_changes_between_members_as_percent_of_their_mean_size": null}, "optB88-vdW against rev-vdW-DF2": {"on_each_member's_sign": {"agree": 2, "disagree": 0}, "on_each_pair's_order": {"agree": 0, "disagree": 0, "too_close_to_tell": 1}, "mean_difference": 0.085, "mean_absolute_difference_as_percent_of_the_mean_size": 7.6, "mean_absolute_difference_in_changes_between_members_as_percent_of_their_mean_size": null}, "RPBE against rev-vdW-DF2": {"on_each_member's_sign": {"agree": 2, "disagree": 0}, "on_each_pair's_order": {"agree": 0, "disagree": 0, "too_close_to_tell": 1}, "mean_difference": 0.12, "mean_absolute_difference_as_percent_of_the_mean_size": 10.7, "mean_absolute_difference_in_changes_between_members_as_percent_of_their_mean_size": null}}}]}